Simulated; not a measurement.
{"formula": "SrHgCdF6", "space_group": "P-31c", "property": "relaxed structure and formation energy", "method": {"name": "r²SCAN", "program": "dft", "known_error": "On oxides and halides in our tests, it missed measured formation enthalpies by 0.07 eV per atom and volumes by 1% on average. Its competing phases and elements may have used any of our builds. Put on one zero, their energies agreed within 0.13 meV per atom in nine of ten, but about one magnetic run in fifty ended in another state."}, "notes": ["A learned potential took the relaxation's first steps, and DFT finished it. No distortion of lower symmetry was looked for, except any that an order of spins or orbitals brings, so the crystal may be unstable against one.", "The values with spin–orbit coupling rest on a further run, with no atom moved. All the others leave it out.", "The hull is built from a list of measured and predicted phases of these elements, in the same method. Most of those were relaxed by a learned potential and then loosely by DFT, which in a few left the potential's cell as it was.", "Our list of phases has no other structure of this formula, so none was compared.", "The gap of a halide in r²SCAN is typically 25 to 35% too narrow, by our tests.", "With spin–orbit coupling a gap in r²SCAN is usually too narrow, so it needn't be nearer the real one than the gap without."], "structure": {"cell": {"a": 5.931, "c": 10.057}, "sites": [["Sr", "2b", 0, 0, 0], ["Hg", "2c", "1/3", "2/3", 0.25], ["Cd", "2d", "2/3", "1/3", 0.25], ["F", "12i", 0.0101, 0.346, 0.6349]], "relaxed_in": "r²SCAN", "before_relaxation": {"source": "a calculated one from the Alexandria database", "space_group": "P-31c", "cell": {"a": 6.015, "c": 10.218}, "sites": [["Sr", "2b", 0, 0, 0], ["Hg", "2c", "1/3", "2/3", 0.25], ["Cd", "2d", "2/3", "1/3", 0.25], ["F", "12i", 0.0101, 0.3449, 0.6345]]}}, "values": {"formation_energy_eV_per_atom": -2.703, "energy_above_hull_meV_per_atom": 80, "cohesive_energy_eV_per_atom": 3.66, "band_gap_eV": 3.4, "gap_is_direct": false, "least_direct_gap_eV": 3.43, "density_g_per_cm3": 5.58, "volume_Å3_per_atom": 17.02, "magnetic_order": "none", "formation_energy_with_spin_orbit_eV_per_atom": -2.695, "band_gap_with_spin_orbit_eV": 3.27, "least_direct_gap_with_spin_orbit_eV": 3.27, "dimensions_of_bonding": 3, "is_polar": false, "nearest_neighbours_Å": {"Cd–F": 2.23, "Hg–F": 2.31, "Sr–F": 2.44}, "neighbours": {"Sr": "6 F at 2.44 Å [SrF₆ octahedron]", "Hg": "6 F at 2.31 Å [HgF₆ octahedron, angles 80 to 97°]", "Cd": "6 F at 2.23 Å [CdF₆ octahedron, angles 84 to 96°]", "F": "1 Cd at 2.23 Å, 1 Hg at 2.31 Å and 1 Sr at 2.44 Å"}, "shortest_distances_of_other_pairs_Å": {"Hg–Cd": 3.42}, "lowest_mixture_of_other_formulas": [{"formula": "CdF2", "space_group": "Fm-3m", "share_of_atoms": 0.333, "formation_energy_eV_per_atom": -2.495, "structure_is_from": "the Materials Project"}, {"formula": "HgF2", "space_group": "Fm-3m", "share_of_atoms": 0.333, "formation_energy_eV_per_atom": -1.614, "structure_is_from": "the Materials Project"}, {"formula": "SrF2", "space_group": "Fm-3m", "share_of_atoms": 0.333, "formation_energy_eV_per_atom": -4.24, "structure_is_from": "the Materials Project"}], "energy_above_that_mixture_meV_per_atom": 80}, "notes_on_the_results": {"notes": ["Through its 6 F, Sr shares corners with 6 Hg and 6 Cd. Through its 6 F, Hg shares edges with 3 Cd, and corners with 6 Sr. Through its 6 F, Cd shares edges with 3 Hg, and corners with 6 Sr.", "The formation energy is relative to fcc Sr (ferromagnetic in r²SCAN, unlike the real metal; the moments lower that metal by about 8 meV per Sr atom), solid Hg, hcp Cd and F₂ molecules.", "No moments survive from a start with parallel spins.", "The band gap is indirect, from a point near k = (0.66, −0.32, 0.16) to Γ. The least direct gap lies at Γ. Here k is in the reciprocal axes of the conventional cell."]}, "run_times": {"relaxation_and_ground_state": ["The learned potential PET-MAD, first guess at the structure, which DFT may not use (18 atoms): 11 s on 4 vCPUs (Intel Xeon).", "r²SCAN single point, 3 runs (18 atoms): from 9 s (32 k-points) to 33 s (196 k-points) on 4 vCPUs (Intel Xeon), summing to 67 s.", "r²SCAN relaxation (18 atoms, 48 k-points, 6 steps): 14 s on 16 vCPUs (Intel Xeon).", "r²SCAN single point with band energies (18 atoms, 48 k-points, bands at 39 k-points): 9 s on 16 vCPUs (Intel Xeon).", "r²SCAN single point with band energies, 2 runs (18 atoms, 48 k-points): 22 s (bands at 12 k-points) and 24 s (bands at 15 k-points) on 4 vCPUs (Intel Xeon).", "r²SCAN+SOC single point with band energies, 2 runs (18 atoms, 32 k-points): 11 s (bands at 9 k-points) and 20 s (with a search for the band edges over many further k-points) on 16 vCPUs (Intel Xeon).", "Together these used 23 vCPU-minutes."]}}